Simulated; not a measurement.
{"formula": "UAl4", "space_group": "Imma", "property": "relaxed structure and formation energy", "method": {"name": "r²SCAN", "program": "dft", "known_error": "On compounds of Pa to Cm in our tests, with or without rVV10, it missed over 50 measured formation enthalpies by 0.07 to 0.08 eV per atom and 147 volumes by 2.2% on average."}, "notes": ["A learned potential took the relaxation's first steps, and DFT finished it. No distortion of lower symmetry was looked for, except any that an order of spins or orbitals brings, so the crystal may be unstable against one.", "The values with spin–orbit coupling rest on a further run, with no atom moved and the spins started along c. All the others leave it out. With Pa to Cm we haven't tested the coupling's effect on the formation energy, which can differ much between functionals.", "The hull is built from a list of measured and predicted phases of these elements, in the same method. Most of those were relaxed by a learned potential and then loosely by DFT, which in a few left the potential's cell as it was.", "In our tests the cohesive energies of Th to Cm missed by up to 1 eV per atom.", "The states at the Fermi level are averaged over about 0.1 eV.", "A label such as Al1 counts that element's sites, in the structure's order.", "The formation energy is relative to α-U and fcc Al.", "A partly filled 5f shell has several states in r²SCAN, and a calculation can end in one that is up to 0.1 eV per atom above the lowest, with another gap and another ranking of the magnetic orders. In our tests, r²SCAN's volumes for metals with moments on uranium ran from 4% too small to 7% too large.", "The moments on uranium are the spins alone, without the orbital moment, which opposes the spin and is usually as large or larger. The real moments on uranium, and their order, may be quite different, and in many such metals they vanish.", "Uranium has no stable isotope, so this crystal is radioactive.", "DFT can miss strong correlation in the 5f bands of uranium, so the real states at the Fermi level may be quite different.", "r²SCAN can give a metal moments that are too large, or that the real one lacks, and can choose the wrong order."], "values": {"formation_energy_eV_per_atom": -0.229, "energy_above_hull_meV_per_atom": 0, "cohesive_energy_eV_per_atom": 4.2, "band_gap_eV": 0.0, "states_at_fermi_level_per_eV_per_atom": 0.33, "unenhanced_sommerfeld_coefficient_mJ_per_K2_per_mol_of_atoms": 0.79, "density_g_per_cm3": 6.04, "volume_Å3_per_atom": 19.01, "magnetic_order": "antiferromagnetic", "kind_of_order_is_decided_in_this_method": true, "net_moment_μB_per_formula_unit": 0.0, "formation_energy_with_spin_orbit_eV_per_atom": -0.233, "band_gap_with_spin_orbit_eV": 0.0, "states_at_fermi_level_with_spin_orbit_per_eV_per_atom": 0.38, "dimensions_of_bonding": 3, "is_polar": false, "nearest_neighbours_Å": {"Al–Al": 2.62, "U–Al": 3.07}, "neighbours": {"U": "13 Al at 3.07 to 3.18 Å", "Al1": "8 Al (2 at 2.76, 2 at 3.11 and 4 at 3.14 Å, the nearest two 180° apart) and 4 U at 3.09 Å [cuboctahedron]", "Al2": "10 Al (4 at 2.85, 2 at 2.91 and 4 at 3.14 Å) and 3 U (1 at 3.10 and 2 at 3.11 Å)", "Al3": "7 Al at 2.62 to 2.91 Å and 3 U (2 at 3.07 and 1 at 3.18 Å)"}, "lowest_mixture_of_other_formulas": [{"formula": "UAl3", "space_group": "Pm-3m", "share_of_atoms": 0.8, "formation_energy_eV_per_atom": -0.284, "structure_is_from": "the Materials Project"}, {"formula": "Al", "share_of_atoms": 0.2}], "energy_above_that_mixture_meV_per_atom": -2}, "measured": ["The measured enthalpy of formation is −0.262 ± 0.028 eV per atom, at 298 K, by solution calorimetry in liquid aluminium, taken here to be of the form with space group Imma (Nagarajan et al., Journal of Nuclear Materials, 1993).", "A measured enthalpy of formation is usually for about 298 K, and from the elements in their standard states. It includes zero-point motion and the heat that the compound and its elements take up from 0 K, which a calculated formation energy leaves out.", "Measured: density 6 g/cm³ (293 K).", "Measured: density 6.06 g/cm³ (orthorhombic).", "Measured: formation enthalpy -31.2 kcal/mol.", "Measured: formation enthalpy -129.7 kJ/mol."], "structure": {"cell": {"a": 4.418, "b": 6.219, "c": 13.837}, "sites": [["U", "4e", 0, 0.25, 0.3917], ["Al", "4a", 0, 0, 0], ["Al", "4e", 0, 0.25, 0.6155], ["Al", "8h", 0, 0.0288, 0.8012]], "relaxed_in": "r²SCAN", "before_relaxation": {"source": "a calculated one from the Materials Project", "space_group": "Imma", "cell": {"a": 4.341, "b": 6.287, "c": 13.911}, "sites": [["U", "4e", 0, 0.25, 0.3869], ["Al", "4a", 0, 0, 0], ["Al", "4e", 0, 0.25, 0.6133], ["Al", "8h", 0, 0.0329, 0.802]]}}, "notes_on_the_results": {"notes": ["Learned potentials relaxed some other structures of this formula and put them higher, and DFT didn't calculate them. The nearest is in space group I4/mmm, and is estimated to lie about 80 meV per atom higher.", "The relaxed crystal is itself among the listed phases, one from the Materials Project, and the Materials Project or the COD lists a sample in its space group."]}, "run_times": {"relaxation_and_ground_state": ["r²SCAN single point, 7 runs (10 atoms): from 18 s (200 k-points, light settings) to 55 s (240 k-points, spin-polarised, light settings) on 4 vCPUs, summing to 4.7 min.", "r²SCAN single point, 14 runs (spin-polarised): from 16 s (20 atoms, 120 k-points, light settings) to 13 min (20 atoms, 240 k-points) on 16 vCPUs, summing to 35 min.", "r²SCAN relaxation, 4 runs (spin-polarised): from 61 s (10 atoms, 240 k-points, 6 steps) to 7.4 min (20 atoms, 120 k-points, 6 steps) on 16 vCPUs, summing to 16 min.", "r²SCAN single point with band energies (20 atoms, 240 k-points, bands at 164 k-points, spin-polarised): 86 s on 16 vCPUs (AMD EPYC).", "r²SCAN single point with density of states (20 atoms, 50 k-points, 400-point k-mesh for the density of states, spin-polarised): 20 s on 16 vCPUs (AMD EPYC).", "r²SCAN+SOC single point with density of states (20 atoms, 50 k-points, 400-point k-mesh for the density of states): 8.8 min on 16 vCPUs (AMD EPYC).", "Together these used 17 vCPU-hours."]}}